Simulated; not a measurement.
{"formula": "Sr2EuRuO6", "space_group": "P2_1/c", "property": "electric field gradients and quadrupole couplings", "method": {"name": "r²SCAN", "program": "dft", "known_error": "In our tests on 74 crystals, none a known magnet or with a U, 83 quadrupole couplings lay typically 10% from the measured ones, but small ones can be far off, and in four salts with nearly degenerate d orbitals Fe's Mössbauer splittings were mostly 1.6 to 3 times too large."}, "notes": ["The gradients are for atoms at rest. Vzz is the tensor's principal value of largest size. A coupling is the size of eQVzz/h, for the isotope's tabulated quadrupole moment Q (Stone, IAEA, INDC(NDS)-0833, 2021). A site's number counts its element's sites in the structure's order.", "Spin–orbit coupling is left out, which can move the gradients at and beside Eu. In our tests it moved some heavy elements' by next to nothing, and Bi's in Bi₂Se₃ by over half.", "The gradients are those of the magnetic state, whose order, uneven filling of the orbitals or slight distortion can give a site a gradient or an asymmetry that the structure's symmetry forbids. Where it makes a site's atoms differ, the largest is given. An NQR line leaves out the hyperfine field of that order, which would split it.", "The remaining notes are on the crystal's structure and ground state.", "r²SCAN puts Eu's filled 4f levels too high, which narrows the gap of a compound of divalent Eu or closes it, and its volume can be 5% too small. It also binds trivalent Eu too weakly, by about 0.6 eV for each Eu atom beyond its usual error, in our test against measurement.", "Beside the open 4f shell of trivalent Ce, Eu or Yb, the gap in r²SCAN usually opens at the 4f levels, and was 4 to 8 times too narrow in our tests on five oxides.", "r²SCAN can choose the wrong magnetic order, or give one to a crystal that really has none."], "caution": "The crystal's structure or ground state is in some doubt; see the notes after the results.", "structure": {"cell": {"a": 5.786, "b": 5.887, "c": 9.987, "beta": 124.62}, "sites": [["Sr", "4e", 0.2614, 0.0408, 0.7508], ["Eu", "2a", 0, 0, 0], ["Ru", "2d", 0.5, 0, 0.5], ["O", "4e", 0.191, 0.0223, 0.2695], ["O", "4e", 0.272, 0.6929, 0.0412], ["O", "4e", 0.3543, 0.2301, 0.0444]], "relaxed_in": "r²SCAN", "starting_structure": "a calculated one from the Open Quantum Materials Database"}, "values": {"sites": {"Sr": {"Vzz_1e21_V_per_m2": -4.51, "asymmetry": 0.29, "isotope": "87Sr", "quadrupole_coupling_size_MHz": 33.3, "highest_NQR_line_MHz": 5.51}, "Eu": {"Vzz_1e21_V_per_m2": null}, "Ru": {"Vzz_1e21_V_per_m2": -1.06, "asymmetry": 0.32, "isotope": "101Ru", "quadrupole_coupling_size_MHz": 11.8, "highest_NQR_line_MHz": 3.48}, "O1": {"Vzz_1e21_V_per_m2": 5.35, "asymmetry": 0.13, "Vzz_axis": "towards a neighbouring Ru", "isotope": "17O", "quadrupole_coupling_size_MHz": 3.31, "highest_NQR_line_MHz": 0.989}, "O2": {"Vzz_1e21_V_per_m2": 5.59, "asymmetry": 0.3, "Vzz_axis": "towards a neighbouring Ru", "isotope": "17O", "quadrupole_coupling_size_MHz": 3.46, "highest_NQR_line_MHz": 1.02}, "O3": {"Vzz_1e21_V_per_m2": 5.66, "asymmetry": 0.34, "Vzz_axis": "towards a neighbouring Ru", "isotope": "17O", "quadrupole_coupling_size_MHz": 3.5, "highest_NQR_line_MHz": 1.03}}}, "ground_state": {"method": "r²SCAN", "program": "dft", "energy_above_hull_meV_per_atom": 0, "magnetic_order": "antiferromagnetic"}, "notes_on_the_results": {"notes": ["In 10²¹ V/m², Vzz comes out as +3.05 (asymmetry 0.35) at Eu. That isn't given as a value, since the f shell isn't half full, and this calculation can't be relied on for which of its orbitals are filled.", "By Löwdin's projections, O1's p orbital along the axis of Vzz holds 1.55 electrons, and the two across it 1.68 each on average; O2's p orbital along the axis of Vzz holds 1.54 electrons, and the two across it 1.69 each on average; O3's p orbital along the axis of Vzz holds 1.54 electrons, and the two across it 1.69 each on average. These counts move charge from anions to cations, so they compare only between sites with like neighbours, and to about 0.03 electron. In our tests an imbalance of under 0.2 electron followed the gradient poorly.", "The remaining notes are on the crystal's structure and ground state.", "Its Eu has a moment of about 6 μB, which marks it as trivalent, or nearly so. The real trivalent ion has no moment in its ground state, since its orbital moment, which is left out here, cancels its spin. r²SCAN also puts its one empty majority-spin 4f level at or just above the Fermi level, which closes any real gap or makes it far too narrow.", "The ground state leaves out spin–orbit coupling, which is strong on Ru, and can change or remove the moments, and with them the order and any gap."]}, "run_times": {"this_property": ["r²SCAN single point with electric field gradients (20 atoms, 150 k-points, spin-polarised): 67 s on 16 vCPUs (AMD EPYC).", "r²SCAN single point (20 atoms, 150 k-points, spin-polarised): 88 s on 16 vCPUs (AMD EPYC).", "Together these used 41 vCPU-minutes."]}}